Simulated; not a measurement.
{"formula": "GaAlP2", "space_group": "I-42d", "property": "point defect", "of": {"defect": "Mg on Al's site"}, "method": {"name": "HSE06 supercell at one k-point, with the atoms held where r²SCAN left them after a search in PBEsol, and corrected for its size", "program": "VASP 6.6.1, with our DFT code for the band gap and the permittivities, and pydefect 0.10.1 for the correction", "known_error": "Only two deep acceptors' levels were checked, which were 0.06 and 0.13 eV deeper than measured."}, "notes": ["Charges from +1 to −1 were calculated, in a supercell of 48 atoms whose images lie 10.2 Å apart. There, at one mean-value k-point, away from Γ, VASP relaxed eight defect structures with PBEsol, and then, with r²SCAN, the best at each charge that the defect held. A relaxation stops, often at its first step in the second functional, once it is predicted to gain under 4 meV more in the first or 8 meV in the second, and that gain is counted. One that runs out of steps may have up to 50 meV left. The size correction (after Kumagai and Oba) uses a static permittivity of 10.4.", "Only the nearest neighbours are listed, so longer bonds may be left out.", "The remaining notes are on the crystal's structure and ground state.", "The gap in r²SCAN is typically 20 to 30% too narrow, by our tests."], "caution": "Some of these results are doubtful; see the notes after them.", "structure": {"cell": {"a": 5.465, "c": 10.935}, "sites": [["Ga", "4a", 0, 0, 0], ["Al", "4b", 0, 0, 0.5], ["P", "8d", 0.2496, 0.25, 0.125]], "relaxed_in": "r²SCAN", "starting_structure": "a calculated one from the Alexandria database"}, "values": {"host_band_gap_eV": 2.28, "stable_charges": [0, -1], "transition_levels": [{"charges": "0/-1", "above_valence_band_eV": null, "below_conduction_band_eV": null}]}, "ground_state": {"method": "r²SCAN", "program": "our DFT code", "energy_above_hull_meV_per_atom": 4, "magnetic_order": "none"}, "notes_on_the_results": {"notes": ["VASP then ran HSE06 on three of the defect's structures and on the perfect cell, with the atoms held. Those are the states that were stable in r²SCAN or might become so, and the hybrid hasn't tested any other charge. The valence-band top is the perfect cell's highest level, moved by r²SCAN's step from its k-point to the true top, and the gap of 2.3 eV is HSE06's by our DFT code.", "A carrier is widely spread in the hybrid. In so small a cell its exchange with itself and the size correction then make its level too deep, so that isn't settled. In our tests such acceptors came out 0.15 to 0.35 eV deeper than measured.", "As the Fermi level rises through the gap, the defect's charge goes from 0 to −1. (0/−1) isn't settled, and came out 0.18 eV above the valence-band top and 2.11 eV below the conduction-band bottom. No positive state was found to be stable in the gap (though the crossing (+1/0) lies only 0.29 eV inside the valence band).", "Counting from the valence-band top, the study from r²SCAN's energies, in the same gap, has (0/−1) shallow, about 0.083 eV from the valence-band top by a hydrogen-like model.", "At a charge of −1, it has 4 P at 2.47 Å, where Al had 4 P at 2.37 Å. At a charge of 0, with one unpaired electron and 42% of the atoms' spin on two P, it has 4 P at 2.46 to 2.53 Å, where Al had 4 P at 2.37 Å.", "At a charge of 0 a carrier has a wide orbital, which in so small a cell gains up to 0.13 eV too much by exchange with itself, so it may be bound that much less.", "Another form of this crystal is 1 meV per atom lower, so this one may be unstable to a distortion that this supercell can't hold."]}, "run_times": {"this_property": ["Our DFT code, r²SCAN single point (8 atoms, 75 k-points): 6 s on 4 vCPUs (AMD EPYC).", "Our DFT code, HSE06 single point with band energies (8 atoms, 75 k-points, bands at 3 k-points): 28 s on 16 vCPUs (AMD EPYC).", "Our DFT code, r²SCAN single point with band energies (8 atoms, 147 k-points, bands at 4 k-points): 9 s on 4 vCPUs (AMD EPYC).", "Our DFT code, r²SCAN DFPT Γ-point phonons, permittivity and Born charges with their ground state (8 atoms, 5×5×5 k-mesh, further k-points of its own for the field's response): 27 s on 16 vCPUs (AMD EPYC).", "pydefect, finite-size charge corrections, 10 runs: 2 to 3 s each on 4 vCPUs (AMD EPYC), summing to 26 s.", "Its runs, timed or not, include those on the perfect crystal, and the semilocal search for the defect's structures."]}}